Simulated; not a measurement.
{"formula": "TbScSb", "space_group": "P4/nmm", "property": "orbital make-up of the electronic states", "method": {"name": "r²SCAN+rVV10, with Löwdin's projections of the states", "program": "our DFT code", "known_error": "In our tests on 61 crystals, our DFT code and VASP agreed within 0.05 eV on a centre and 1 point on a share nine times in ten, but another choice of orbitals often changes a share by 10 to 60% of itself, and typically moves a centre by 0.1 eV, or by 0.3 for an early metal's d and 0.7 for a metal's p."}, "notes": ["Our DFT code projects the states on free atoms' orbitals, made orthogonal by Löwdin's method, and our own script averages over energy, so counts and shares are approximate.", "A shell's centre is the mean energy of the middle 80% of its filled states, over all its element's atoms, and its marks are the means around their 10% and 90% points. Its count includes its share of the bonds, so a formally empty shell has one too.", "Energies are from the Fermi level, and states are counted down to −17 eV. A shell may have gaps between its marks, so its centre is a mean and needn't be a level. Weight in a distant band can pull a mark far out, and the centre too.", "Densities of states are of both spins, and are converged to about 5%, except beside narrow peaks and in dips. Those at the Fermi level are averaged over about 0.1 eV, so beside a steep edge they take in its tail.", "The rest of the states lies in shells that aren't named, such as most elements' outer s, or in no orbital, as between the atoms. Most metals' empty p shells aren't projected on, so their neighbours' counts and shares take in part of that weight.", "The d shells of Tb and Sc are wide enough to take in part of the neighbours' states, so their weight in the filled states and at the Fermi level can be too high.", "These states are calculated without spin–orbit coupling, which would split Sb 5p.", "The remaining notes are on the crystal's structure and ground state.", "Tb is calculated as trivalent, with its 4f electrons held in the core, so their moment and levels are left out. Its PAW file is pslibrary's, regenerated with an added f projector that was set by agreement with VASP."], "caution": "The crystal's structure or ground state is in some doubt; see the notes after the results.", "structure": {"origin_choice": 2, "cell": {"a": 4.323, "c": 8.167}, "sites": [["Tb", "2c", 0.25, 0.25, 0.3502], ["Sc", "2a", 0.75, 0.25, 0], ["Sb", "2c", 0.25, 0.25, 0.736]], "relaxed_in": "r²SCAN+rVV10", "starting_structure": "a calculated one from the Materials Project"}, "values": {"filled_shells": {"Tb 5d": {"electrons_per_atom": 2.3, "centre_eV": -1.91, "lower_mark_eV": null, "upper_mark_eV": -0.3}, "Sc 3d": {"electrons_per_atom": 1.9, "centre_eV": -1.28, "lower_mark_eV": -4.3, "upper_mark_eV": -0.2}, "Sb 5s": {"electrons_per_atom": 1.5, "centre_eV": -9.93, "lower_mark_eV": -10.4, "upper_mark_eV": -9.0}, "Sb 5p": {"electrons_per_atom": 3.8, "centre_eV": -3.21, "lower_mark_eV": -4.5, "upper_mark_eV": -2.1}}, "states_at_the_fermi_level_per_eV_per_atom": 0.65, "mean_states_per_eV_per_atom_in_ranges_from_the_fermi_level": {"−1.5 to 0 eV": 0.67, "−0.3 to 0 eV": 0.71, "0 to 0.3 eV": 0.58, "0 to 1.5 eV": 0.75}, "shares_at_the_fermi_level_percent": {"Sc 3d": 47, "Tb 5d": 41, "Sb 5p": 5, "the rest": 8}, "states_at_the_fermi_level_per_eV_per_atom_of_its_element": {"Tb 5d": 0.79, "Sc 3d": 0.9, "Sb 5s": 0.007, "Sb 5p": 0.091}}, "ground_state": {"method": "r²SCAN+rVV10", "program": "our DFT code", "energy_above_hull_meV_per_atom": 0, "magnetic_order_without_4f_moments": "ferromagnetic", "kind_of_order_is_decided_in_this_method": false}, "notes_on_the_results": {"notes": ["Part of Tb 5d lies far down, among the s bands, which pull its lower mark down to −6.5 eV, so that isn't given as a value.", "Within 1.5 eV of the Fermi level the density of states, per eV and atom and averaged over about 0.1 eV, is highest (1.89) at −0.65 eV. It stays above half of that from −0.83 to −0.48 eV. Within 1.5 eV of the Fermi level it is lowest (0.015) at −1.40 eV.", "The remaining notes are on the crystal's structure and ground state.", "Learned potentials relaxed some other structures of this formula and put them higher, and DFT didn't calculate them, so one may still be lower.", "The magnetic order is undecided, since the lowest states are too close to rank with confidence. DFT often gives a metal weak moments, outside its 4f shells, that the real one lacks, so this one's may not be real."]}, "run_times": {"this_property": ["Our DFT code, r²SCAN+rVV10 single point with density of states (6 atoms, 320 k-points, 1,800-point k-mesh for the density of states, spin-polarised): 20 s on 16 vCPUs (AMD EPYC)."]}}